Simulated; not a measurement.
{"formula": "IrCu4Zn5", "space_group": "P4/mmm", "property": "optical response and colour of a metal", "method": {"name": "r²SCAN", "program": "dft", "known_error": "In our tests on 21 metals, its reflectance near 633 nm missed the measured one by 4 percentage points in the median, but by 19 to 28 in copper, TiN and AuAl₂, and in an earlier test by 38 in VN."}, "notes": ["The spectrum is that of independent particles, without local fields or spin–orbit coupling. The free electrons' damping isn't calculated, but taken as 0.1 eV. The transitions between bands are smeared by 0.1 eV, and their lifetimes, which would smooth peaks and dips, are left out.", "A reflectance is a flat surface's at normal incidence, and the colour is that of its mirror reflection in daylight. They and ε are means over polarisations. The film is free-standing and has that mean ε, and the sunlight is AM1.5G. The sphere is far smaller than the wavelength, and a value for a range is a mean over photon energy.", "r²SCAN puts the filled d bands of Cu too high, so any transitions from them begin too low, in a true metal by some tenths of an eV.", "The lowest plasmon is taken as the first energy at which ε₁ rises through zero with an ε₂ under 2, or under 5 if that zero is sharp. The strongest peak of energy loss can lie far higher. Over 8 eV ε₁ often grazes zero, so the plasmon can be many eV wide, and another zero could have counted. Its energy hasn't been tested against measurement."], "structure": {"cell": {"a": 2.988, "c": 14.204}, "sites": [["Ir", "1a", 0, 0, 0], ["Cu", "2g", 0, 0, 0.204], ["Cu", "2g", 0, 0, 0.401], ["Zn", "1d", 0.5, 0.5, 0.5], ["Zn", "2h", 0.5, 0.5, 0.1049], ["Zn", "2h", 0.5, 0.5, 0.3034]], "relaxed_in": "r²SCAN", "starting_structure": "a calculated one from the Alexandria database"}, "values": {"unscreened_plasma_energy_of_free_electrons_eV": 6.98, "least_unscreened_plasma_energy_over_polarisations_eV": 5.45, "polarisation_of_plasmon_and_onset": "across c", "lowest_plasmon_eV": 13.9, "interband_onset_eV": null, "reflectance_percent": {"450 nm": 54, "550 nm": 61, "633 nm": 74, "650 nm": 76}, "permittivity_at_633_nm": {"ε1": -13, "ε2": 9.4}, "interband_ε2": {"0.5 eV": 100, "0.75 eV": 52, "1 eV": 34, "1.25 eV": 21, "1.5 eV": 14, "2 eV": 8.6, "3 eV": 7.7, "5 eV": 7.4}, "plasmonic_quality_−ε1/ε2_at_633_nm": 1.3, "colour_CIELAB": {"L*": 83, "a*": 4, "b*": 9, "C*": 10}, "sunlight_absorbed_by_an_opaque_piece_percent": 26, "daylight_through_a_10_nm_film_percent": 37, "width_of_hyperbolic_range_eV": 0.0, "absorption_of_a_small_sphere_in_water_um2_per_um3": {"400 to 700 nm": 25, "700 to 1350 nm": 2.6}, "mean_interband_ε2_from_800_to_2500_nm": 39}, "ground_state": {"method": "r²SCAN", "program": "dft", "energy_above_hull_meV_per_atom": 37, "magnetic_order": "none"}, "notes_on_the_results": {"notes": ["The free electrons' plasma energy is 6.98 eV (7.6 across c and 5.5 along c). The plasmon is given for light polarised across c, where the crystal conducts best. With the transitions between bands, the lowest plasmon lies at 13.90 eV, where that polarisation's ε₁ rises through zero and ε₂, with the free electrons' part, is 1.4.", "Up to 8 eV, the mean ε₂ of the transitions between bands has a local peak of 10 at 4.2 eV. For light polarised across c, the ε₂ of the transitions between bands is already over 1 at 0.3 eV, the lowest energy that is looked at, so no onset is given. A clear window, in which it stays under 1 just above the plasmon, is looked for only where the plasmon lies under 5 eV.", "The absorption of a small sphere of it in water has no strong, clear peak between 0.5 and 5 eV, but rises to 71 μm² per μm³ by 5 eV. The sphere's plasmon needs ε₁ near −3.5 and a small ε₂.", "From 3.70 eV to 4.27 eV, ε₁ is negative for one polarisation and positive for another. But to count as hyperbolic it has to be larger in size than ε₂ in both, and no such range is 0.05 eV wide. Within that stretch it comes nearest at 4.09 eV, where ε is −1.9 + 8.9i across c and 2.4 + 11i along c."]}, "run_times": {"this_property": ["r²SCAN single point with independent-particle optics (10 atoms, 484 k-points, 242-point k-mesh for the optics, 125 bands, k·p interpolation between the k-points): 1.9 min on 4 vCPUs (AMD EPYC)."]}}